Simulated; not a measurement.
{"formula": "NaFeVS3", "space_group": "P2_1/m", "property": "refractive index and optical absorption", "method": {"name": "r²SCAN by independent particles, moved to HSE06's gap, without excitons, local fields, phonons or spin–orbit coupling", "program": "dft", "known_error": "We have no test on magnets, and in our tests on 54 other crystals with direct gaps over 1.2 eV, it missed the refractive index measured below the gap by 3% on average."}, "notes": ["HSE06 can open a false gap in a magnetic chalcogenide, pnictide or intermetallic compound of V, Cr, Fe, Co or Ni that is really a metal, or make a real gap far too wide: in one of our tests three times the measured one.", "The onsets share the error of HSE06's gap. In our tests on 44 magnetic insulators of 3d metals, HSE06 missed the measured gap, mostly an edge of absorption, by 0.7 eV on average, and was usually too wide.", "The remaining notes are on the crystal's structure and ground state.", "r²SCAN's large moments can open a gap in a chalcogenide or pnictide of Fe, Co or Ni that is really a metal, as FeSe is, though a real gap may also be over twice as wide.", "r²SCAN can choose the wrong magnetic order, or give one to a crystal that really has none."], "caution": "Some of these results are doubtful; see the notes after them.", "structure": {"cell": {"a": 7.518, "b": 3.612, "c": 9.421, "beta": 113.16}, "sites": [["Na", "2e", 0.2755, 0.25, 0.3046], ["Fe", "2e", 0.415, 0.25, 0.8787], ["V", "2e", 0.8063, 0.25, 0.3422], ["S", "2e", 0.4092, 0.25, 0.6436], ["S", "2e", 0.7316, 0.25, 0.0568], ["S", "2e", 0.9587, 0.25, 0.6275]], "relaxed_in": "r²SCAN", "starting_structure": "a calculated one from the Alexandria database"}, "values": {"refractive_index_at_long_wavelengths": 2.71, "electronic_permittivity": 7.43, "refractive_index_at_589_nm": 3.32, "refractive_index_at_589_nm_by_polarisation": {"at 20° from a": 2.46, "along b": 3.37, "at 43° from c": 4.14}, "birefringence_at_long_wavelengths": 0.728, "birefringence_at_589_nm": 1.68, "abbe_number": null, "onset_of_direct_absorption_at_1_per_μm_eV": 1.7, "onset_above_band_gap_eV": 0.07, "onset_of_direct_absorption_at_10_per_μm_eV": 2.09, "direct_absorption_at_589_nm_per_μm": 12, "efficiency_of_an_ideal_solar_cell_0.5_μm_thick_by_direct_absorption_percent": 27.6}, "ground_state": {"method": "r²SCAN", "program": "dft", "energy_above_hull_meV_per_atom": 22, "magnetic_order": "antiferromagnetic"}, "notes_on_the_results": {"notes": ["Every transition is moved up by 1.22 eV, which makes the least direct gap 1.65 eV, as in HSE06. That is also its band gap, to within 0.02 eV. The spectrum's run in the DFT code moved the transitions up by 0.97 eV, and our own script moved them from there to HSE06's direct gap, keeping their dipoles and finding the change in ε₁ by the Kramers–Kronig relation.", "The transition across r²SCAN's least direct gap is forbidden or nearly so: its Kane energy 2|p|²/m is under 0.01 eV. No transition at that point up to 3.0 eV higher has a mean Kane energy of 1 eV.", "The polarisations' onsets lie close together: their spread, from where one reaches 1 per μm to where all do, is 0.03 eV.", "Up to 9 eV, the mean ε₂, smoothed by 0.1 eV, has peaks of 6.7 at 2.7 eV, 6.4 at 3.4 eV, 6.7 at 5.8 eV and 4.4 at 8.4 eV.", "Light of 589 nm lies above the direct gap, so the index there is the real part of a complex one, which we haven't tested and which can change fast with the wavelength. The mean index rises by 0.1388 from 656 to 486 nm, for an Abbe number of 16.6, which doesn't count, since the crystal absorbs at or near those wavelengths.", "The mean indices, the absorption, its onsets and the efficiency are from n and k averaged over the three principal polarisations, whose permittivities are the eigenvalues of the complex tensor. The electronic permittivity is the mean of those eigenvalues in the static limit, and so needn't be the mean index squared. At 589 nm the three polarisations have indices of 2.46, 3.37 and 4.13, and coefficients 4πk/λ of 2.8, 16 and 18 per μm. Where the polarisations differ much, a real film or powder can be far from their mean, depending on its grains' size and orientation.", "Sunlight (AM1.5G) offers 24.6 mA/cm² above the band gap of 1.63 eV, of which a film 500 nm thick on a mirror, with no reflection at its front, absorbs 22.5. With only the radiative loss of a perfect absorber with that gap, a film's efficiency would be 27.6%. That is as uncertain as the absorption near the edge.", "The shift exceeds the gap that it corrects, so the strength of the absorption near the edge is uncertain. Where that absorption is strong, the index is uncertain too, even at long wavelengths. In a magnet one shift for all transitions is crude, and those within an ion's own shell, which colour many such crystals, are missing.", "The remaining notes are on the crystal's structure and ground state.", "The crystal's relaxation moved far from the starting structure."]}, "run_times": {"this_property": ["HSE06 single point with band energies (24 atoms, 18 k-points, bands at 10 k-points, spin-polarised): 1.8 min on 16 vCPUs (Intel Xeon).", "PBEsol+U single point (24 atoms, 8 k-points, spin-polarised): 27 s on 4 vCPUs (Intel Xeon).", "PBEsol+U search for the lowest filling of the orbitals (24 atoms, 8 k-points, spin-polarised, light settings): 2.6 min on 4 vCPUs (AMD EPYC).", "PBEsol+U single point (24 atoms, 8 k-points, spin-polarised): 32 s on 16 vCPUs (Intel Xeon).", "HSE06 single point with band energies (24 atoms, 18 k-points, bands at 10 k-points, spin-polarised): 16 min on 16 vCPUs (Intel Xeon).", "r²SCAN single point with independent-particle optics (24 atoms, 96 k-points, 48-point k-mesh for the optics, 243 bands, k·p interpolation between the k-points, spin-polarised): 1.9 min on 16 vCPUs (Intel Xeon).", "r²SCAN single point with independent-particle optics (24 atoms, 96 k-points, 1 k-point for the optics, 69 empty bands, spin-polarised): 62 s on 16 vCPUs (Intel Xeon).", "Together these used 5.8 vCPU-hours.", "Of these, the runs added for an absorption spectrum (methods run: r²SCAN) used 47 vCPU-minutes.", "A calculation may also rest on runs that weren't added for it."]}}